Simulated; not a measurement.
{"formula": "IrInSb", "space_group": "F-43m", "property": "Mössbauer parameters", "of": {"nucleus": "193Ir"}, "method": {"name": "r²SCAN", "program": "dft", "known_error": "In our tests its isomer shifts missed 7 measured ones by 0.12 mm/s on average, of a range of 2.5, but none was in an alloy."}, "notes": ["The parameters are for atoms at rest. They are calculated with harder PAW data than usual. Velocities are for the γ ray of 73 keV.", "The isomer shift is against Ir metal, from the density at the nucleus by a straight line that is fitted to the measured shifts of 7 sites. So few sites make the known error itself unsure, and five of them are complex ions, which we calculated in salts of our own choice.", "The values leave out spin–orbit coupling."], "values": {"sites": {"Ir": {"isomer_shift_mm_per_s": -0.37, "quadrupole_splitting_mm_per_s": 0}}}, "structure": {"cell": {"a": 6.37}, "sites": [["Ir", "4a", 0, 0, 0], ["In", "4c", 0.25, 0.25, 0.25], ["Sb", "4d", 0.75, 0.75, 0.75]], "relaxed_in": "r²SCAN", "starting_structure": "a calculated one from the Alexandria database"}, "ground_state": {"method": "r²SCAN", "program": "dft", "energy_above_hull_meV_per_atom": 84, "magnetic_order": "none"}, "notes_on_the_results": {"notes": ["By Löwdin's projections, Ir's d orbitals hold 8.30 electrons. These counts move charge from anions to cations, so they compare only between sites with like neighbours, and to about 0.03 electron."]}, "run_times": {"this_property": ["r²SCAN single point with electric field gradients, 2 runs (3 atoms, 800 eV cutoff): 27 s (18×18×18 k-mesh) and 67 s (25×25×25 k-mesh) on 4 vCPUs (Intel Xeon).", "r²SCAN single point (3 atoms, 15×15×15 k-mesh): 8 s on 4 vCPUs (Intel Xeon).", "Together these used 6.8 vCPU-minutes."]}}